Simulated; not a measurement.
{"formula": "CaLaMnCrO6", "space_group": "Pc", "property": "effective masses", "method": {"name": "r²SCAN+U without spin–orbit coupling or phonons, as the bare bands' conductivity masses, averaged over each edge's carriers at 300 K", "program": "The DFT code and BoltzTraP2 26.3.1"}, "notes": ["A carrier's mass is the harmonic mean over directions.", "The distance to the next band is the least at one k-point, among the states within 0.1 eV of the edge.", "A density-of-states mass is that of one band with both spins which would hold as many carriers.", "The moments are held in their order, which a real crystal may have lost at 300 K. Another order, even of nearly the same energy, can halve or double a heavy mass.", "These masses can depend strongly on the U, and with the same U two codes differed by a quarter in one of our tests. Real carriers in such a crystal may hop as small polarons, which are left out.", "Coordinates of k are in the reciprocal axes of the conventional cell.", "The remaining notes are on the crystal's structure and ground state.", "In our tests on oxides, the gap in r²SCAN with a U missed measured ones by 0.5 eV on average, and was about as often too wide as too narrow.", "r²SCAN+U can choose the wrong magnetic order, or give one to a crystal that really has none."], "caution": "Some of these results are doubtful; see the notes after them.", "structure": {"cell": {"a": 5.394, "b": 5.393, "c": 9.325, "beta": 125.25}, "sites": [["Ca", "2a", 0, 0.2159, 0], ["La", "2a", 0.4893, 0.2708, 0.4999], ["Mn", "2a", 0.2432, 0.2505, 0.7503], ["Cr", "2a", 0.7423, 0.2512, 0.2494], ["O", "2a", 0.0563, 0.0229, 0.281], ["O", "2a", 0.4163, 0.4718, 0.2129], ["O", "2a", 0.4834, 0.0313, 0.7189], ["O", "2a", 0.5579, 0.2579, 0.9945], ["O", "2a", 0.9393, 0.2373, 0.505], ["O", "2a", 1.0018, 0.4616, 0.7867]], "relaxed_in": "r²SCAN+U (U = 1.7 eV on Mn and 1 eV on Cr)", "starting_structure": "a calculated one from the Alexandria database"}, "values": {"electron_mass_mₑ": 0.88, "electron_masses_by_direction_mₑ": {"normal to the ab plane": 0.79, "along a": 0.92, "along b": 0.97}, "electron_density_of_states_mass_mₑ": 2.1, "effective_density_of_conduction_states_at_300_K_per_cm3": 7.4e+19, "conduction_bottom_at": "Γ", "distance_to_the_next_conduction_band_of_its_spin_eV": 0.0, "distance_to_the_conduction_bottom_of_the_other_spin_eV": 0.69, "hole_mass_mₑ": 4.4, "hole_masses_by_direction_mₑ": {"at 17° from c": 4.7, "across that direction": 4.2}, "hole_density_of_states_mass_mₑ": 5.8, "effective_density_of_valence_states_at_300_K_per_cm3": 3.5e+20, "valence_top_at": "zone-boundary point k = (0.5, 0.5, −0.5)", "distance_to_the_next_valence_band_of_its_spin_eV": 0.0, "distance_to_the_valence_top_of_the_other_spin_eV": 1.12}, "ground_state": {"method": "r²SCAN+U", "program": "dft", "energy_above_hull_meV_per_atom": 0, "magnetic_order": "ferrimagnetic"}, "notes_on_the_results": {"notes": ["Two bands of one spin meet at the valence top.", "The gap of these bands, 1.26 eV, is well under HSE06's, 2.54, but HSE06 can overstate the gaps of such compounds, so either may be the nearer."], "on_the_method": {"known_error": "We have no test on magnets or on bands as narrow as its holes', whose masses depend strongly on the functional and the U, and whose real carriers often hop as small polarons."}}, "run_times": {"this_property": ["r²SCAN+U single point with band energies, 7 runs (20 atoms, 200 k-points, spin-polarised): from 38 s (bands at 1 k-point) to 3.0 min (bands at 320 k-points) on 16 vCPUs (AMD EPYC), summing to 10 min.", "BoltzTraP2, band interpolation and Boltzmann transport (20 atoms, 10 bands, 640 irreducible k-points): 45 s on 4 vCPUs (AMD EPYC).", "Together these used 2.8 vCPU-hours."]}}